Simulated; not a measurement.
{"formula": "ScRu4B4", "space_group": "I4_1/acd", "property": "core-level shift in X-ray photoemission", "of": {"line": "Ru 3d", "reference": "ruthenium, in space group 194"}, "method": {"name": "r²SCAN without spin–orbit coupling, with a core electron lifted to the Fermi level on one atom in a supercell of 144 atoms, and the valence electrons relaxed (ΔSCF). Our own script subtracts the reference crystal's result", "program": "VASP 6.6.1", "known_error": "In our tests on 43 lines of metals it missed the measured shifts by 0.3 eV on average, and Pd's and Pt's in intermetallics were about 0.6 too high."}, "notes": ["A positive shift is a higher binding energy than the reference's. The initial-state part is from the level's depth in the ground state, and the screening part is positive where the hole is screened less well than in the reference. Satellites, vibrations and surfaces are left out.", "The level's depth is from the crystal's own cell, and the screening part from two runs of the supercell with the same settings, with the hole and without. There the hole's atom is a species of its own, and the others may have softer PAW files.", "The reference was calculated at its measured structure."], "values": {"binding_energy_from_the_fermi_level_eV": 279.5, "binding_energy_shift_eV": -0.5, "initial_state_part_eV": -0.69, "screening_part_eV": 0.18, "counted_from": "the Fermi level", "reference_counted_from": "the Fermi level"}, "structure": {"origin_choice": 2, "cell": {"a": 7.345, "c": 14.906}, "sites": [["Sc", "8b", 0, 0.25, 0.125], ["Ru", "32g", 0.1145, 0.0961, 0.4365], ["B", "32g", 0.1362, 0.0812, 0.2939]], "relaxed_in": "r²SCAN", "starting_structure": "a calculated one from the Materials Project"}, "ground_state": {"method": "r²SCAN", "program": "our DFT code", "energy_above_hull_meV_per_atom": 61, "magnetic_order": "none"}, "run_times": {"this_property": ["VASP, r²SCAN ground state with its core levels, 2 runs: 35 s (2 atoms, 9,216 k-points) and 12 min (36 atoms, 245 k-points) on 16 vCPUs (AMD EPYC).", "VASP, r²SCAN ΔSCF core-level binding energy from a ground state and a core-hole run, 2 runs: 7.2 min (36 atoms, 4×4×4 k-mesh) and 91 min (144 atoms, 3×3×3 k-mesh) on 16 vCPUs (AMD EPYC).", "Together these used 29 vCPU-hours.", "Its runs, timed or not, include those on its reference."]}}